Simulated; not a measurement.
{"formula": "Sr3Rh4Sb4", "space_group": "I-43m", "property": "magnetic ground state among collinear orders", "method": {"name": "r²SCAN", "program": "dft", "known_error": "On metals with no moment on V to Ni or in an f shell in our tests, it told rightly whether a magnet has a net moment or is an antiferromagnet in 4 of 7, gave moments to 7 of 18 that have no magnetic order, and made weak magnets' moments several times too large. Its competing phases and elements may have used any of our builds. Put on one zero, their energies agreed within 0.13 meV per atom in nine of ten, but about one magnetic run in fifty ended in another state."}, "notes": ["The moments are spins alone, and a site's is that within a sphere whose radius is about 0.4 of its atom's shortest bond.", "The values with spin–orbit coupling rest on a further run, with no atom moved and the spins started along c. All the others leave it out.", "The polarisation is averaged over about 0.1 eV.", "The magnetic orders were compared without spin–orbit coupling, which is strong on Rh, and can change which is lowest."], "caution": "Some of these results are doubtful; see the notes after them.", "values": {"magnetic_order": "ferromagnetic", "kind_of_order_is_decided_in_this_method": false, "net_moment_μB_per_formula_unit": 1.88, "magnetisation_T": 0.082, "site_moments_μB": {"Rh": 0.34, "Sb": 0.04}, "spin_polarisation_at_fermi_level_percent": 36, "with_spin_orbit": {"sizes_of_spin_moments_μB": {"Rh": 0.33}, "net_spin_moment_μB_per_formula_unit": 1.85}, "without_it_on_the_same_k_points": {"sizes_of_spin_moments_μB": {"Rh": 0.35}, "net_spin_moment_μB_per_formula_unit": 1.93}, "list_of_orders": [{"order": "parallel spins", "energy_meV_per_magnetic_atom": 0}, {"order": "spins opposed in half of the Rh–Rh pairs at 4.87 Å (0.2 μB on only half of the Rh)", "energy_meV_per_magnetic_atom": 11.4}, {"order": "no moments", "energy_meV_per_magnetic_atom": 11.6}]}, "structure": {"cell": {"a": 8.12}, "sites": [["Sr", "6b", 0, 0.5, 0.5], ["Rh", "8c", 0.133, 0.133, 0.133], ["Sb", "8c", 0.3138, 0.3138, 0.3138]], "relaxed_in": "r²SCAN", "starting_structure": "a calculated one from the Alexandria database"}, "ground_state": {"method": "r²SCAN", "program": "dft", "energy_above_hull_meV_per_atom": 45}, "notes_on_the_results": {"notes": ["By their coarse meshes of k-points, the list's energies can be several meV off.", "Another structure of this formula, one from Alexandria in space group Immm, lies 19 meV per atom below the crystal.", "The magnetic order is undecided, since the lowest states are too close to rank with confidence. One of them has no moments, and the values are for another. DFT often gives a metal weak moments that the real one lacks, so this one's may not be real.", "This is the lowest state found from seven collinear starts. The list's distances and energies, per Rh, are from rougher runs with fewer k-points, on the structure relaxed from parallel spins. With the two compared states relaxed and with the full k-points, the best other state, which has no moments, lies 2.0 meV per Rh higher.", "The minority spin has a gap of 0.11 eV, with the Fermi level within 0.05 eV of its upper edge."]}}